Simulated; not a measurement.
{"formula": "MoMnB3", "space_group": "Cmcm", "property": "electric field gradients and quadrupole couplings", "method": {"name": "r²SCAN", "program": "dft", "known_error": "In our tests on 74 crystals, none a known magnet or with a U, 83 quadrupole couplings lay typically 10% from the measured ones, but small ones can be far off, and in four salts with nearly degenerate d orbitals Fe's Mössbauer splittings were mostly 1.6 to 3 times too large."}, "notes": ["The gradients are for atoms at rest. Vzz is the tensor's principal value of largest size. A coupling is the size of eQVzz/h, for the isotope's tabulated quadrupole moment Q (Stone, IAEA, INDC(NDS)-0833, 2021). A site's number counts its element's sites in the structure's order.", "The gradients are those of the magnetic state, whose order, uneven filling of the orbitals or slight distortion can give a site a gradient or an asymmetry that the structure's symmetry forbids. Where it makes a site's atoms differ, the largest is given. An NQR line leaves out the hyperfine field of that order, which would split it.", "The remaining notes are on the crystal's structure and ground state.", "r²SCAN can give a metal moments that are too large, or that the real one lacks, and can choose the wrong order."], "caution": "Some of these results are doubtful; see the notes after them.", "structure": {"cell": {"a": 3.117, "b": 18.247, "c": 3.021}, "sites": [["Mo", "4c", 0, 0.0733, 0.25], ["Mn", "4c", 0, 0.7953, 0.25], ["B", "4c", 0, 0.3753, 0.25], ["B", "4c", 0, 0.4752, 0.25], ["B", "4c", 0, 0.6775, 0.25]], "relaxed_in": "r²SCAN", "starting_structure": "a calculated one from the Alexandria database"}, "values": {"sites": {"Mo": {"Vzz_1e21_V_per_m2": 4.5, "asymmetry": 0.29, "isotope": "95Mo", "quadrupole_coupling_size_MHz": 2.4, "highest_NQR_line_MHz": 0.707}, "Mn": {"Vzz_1e21_V_per_m2": -2.52, "asymmetry": 0.32, "isotope": "55Mn", "quadrupole_coupling_size_MHz": 20.1, "highest_NQR_line_MHz": 5.92}, "B1": {"Vzz_1e21_V_per_m2": -0.1, "asymmetry": 0.58, "Vzz_axis": "along a", "isotope": "11B", "quadrupole_coupling_size_MHz": 0.097, "highest_NQR_line_MHz": 0.051}, "B2": {"Vzz_1e21_V_per_m2": -0.15, "asymmetry": 0.12, "Vzz_axis": "along c", "isotope": "11B", "quadrupole_coupling_size_MHz": 0.145, "highest_NQR_line_MHz": 0.073}, "B3": {"Vzz_1e21_V_per_m2": -0.2, "asymmetry": 0.35, "Vzz_axis": "along c", "isotope": "11B", "quadrupole_coupling_size_MHz": 0.196, "highest_NQR_line_MHz": 0.1}}}, "ground_state": {"method": "r²SCAN", "program": "dft", "energy_above_hull_meV_per_atom": 63, "magnetic_order": "ferromagnetic"}, "notes_on_the_results": {"notes": ["By Löwdin's projections, B1's p orbital along the axis of Vzz holds 0.93 electrons, and the two across it 0.86 each on average; B2's p orbital along the axis of Vzz holds 0.85 electrons, and the two across it 0.86 each on average; B3's p orbital along the axis of Vzz holds 0.87 electrons, and the two across it 0.92 each on average. These counts move charge from anions to cations, so they compare only between sites with like neighbours, and to about 0.03 electron. In our tests an imbalance of under 0.2 electron followed the gradient poorly.", "At Mo and Mn, a coarser mesh of k-points may change the gradient by up to a quarter, or by 0.04 × 10²¹ V/m² where it is small."]}, "run_times": {"this_property": ["r²SCAN single point with electric field gradients, 2 runs (10 atoms, spin-polarised): 47 s (2,080 k-points) and 1.7 min (5,040 k-points) on 16 vCPUs (AMD EPYC).", "r²SCAN single point (10 atoms, 1,056 k-points, spin-polarised): 31 s on 16 vCPUs (AMD EPYC).", "Together these used 48 vCPU-minutes."]}}